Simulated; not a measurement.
{"reaction": "[Hg(NH₃)₃(H₂O)₂]²⁺ + NH₃ ⇌ [Hg(NH₃)₄]²⁺ + 2 H₂O", "what": "Binding of NH₃, to give Hg(II) with 4 × ammonia, at a net charge of +2", "ligand": {"name": "ammonia", "as_a_neutral_molecule": "NH₃", "SMILES_without_its_movable_protons,_and_with_its_donors_numbered": "[NH3:1]"}, "about": "An equilibrium in water at 25 °C and infinite dilution, of the sort that decides what wet etches, cleans and polishes dissolve and keep in solution. A complex here has one central atom, and is given in its lowest form found, with whatever number of bound waters that has. Ions and ligands are crossed to fill series, so many of these species would really precipitate, polymerise or react further, or form too slowly to be seen, and none of that is considered.", "series": ["Binding of NH₃, to give M(II) with 4 × ammonia, at a net charge of +2", "Binding of L, with a charge of 0, to give Hg(II) with 4 × L, at a net charge of +2", "Binding of NH₃, to give Hg(II) with n × ammonia, at a net charge of +2"], "method": {"solvent": "There are two models of the water, both inside a continuum. The fuller one gives each solute 12 explicit outer waters, beyond any that are bound to its centre. The other has no outer waters. The continuum has no hydrogen bonds, and hydrates small or highly charged ions too weakly, so without outer waters a reaction that neutralises charge is often too favourable by many powers of ten.", "structures": "The learned potential OrbMol-v2, with a cheap continuum and corrections from DFT, searched the number of bound waters, the donors, the protons' places, the shape and the conformation. The lowest forms were then relaxed in B3LYP-D4 by PySCF, in C-PCM water with SMD's radii, with def2-SVP on H to F, def2-TZVP on heavier atoms (less the main groups' f functions), and diffuse functions on N, chalcogens and halogens. They were ranked by their free energy in ωB97M-V, the main method, less 8 kJ/mol for each bound water, which is our estimate of its gain from outer waters. The lowest was given outer waters, as were any close second and any likely form with one or two more bound waters, which may last only among outer ones. The lowest of those was then taken, by that method and the potential's vibrations, or by DFT's own where those were in doubt. It's used in every method. The model with no outer waters uses the form from which that cluster was begun, which needn't be its own lowest. Except under its clusters, a species is described below as it is with no outer waters.", "outer_waters": "The learned potential searched about 250 arrangements of the outer waters on that form, and B3LYP-D4 relaxed the whole of the likeliest cluster in which the solute keeps its protons and ligands. Its vibrations are from one-sided differences of DFT's forces, less the potential's estimate of their anharmonic error. A solute X has the chemical potential of X(H₂O)₁₂, less that of (H₂O)₁₂ at a twelfth of the liquid's concentration. One minimum so stands for the liquid's many arrangements. Bound waters may come off as it relaxes, which leaves more than 12 outer ones, and those further ones are subtracted at water's own chemical potential. The solute's conformation isn't searched again among the waters, so it may keep an inner hydrogen bond that they would really open. A free ligand, or an ion with only water's ligands, usually has the mean of two or three independent searches. Any CCSD(T) value with outer waters is ωB97M-V's, plus what CCSD(T) changes in the reaction without them, in which each proton is for this counted as H₃O⁺ less H₂O. There is none if a species has another form among the waters.", "free_energies": "All methods share the terms for nuclear motion: a rigid rotor with B3LYP-D4's unscaled harmonic vibrations, from differences of its forces, with Grimme's free-rotor entropy for modes under about 100 cm⁻¹. Small imaginary wavenumbers, which waters' nearly free turns often give, count as real. The terms include the spin's multiplicity and the symmetry number, which for a complex and its clusters is that of its donors on the nearest ideal polyhedron, halved if it's chiral and its ligand isn't. A linear complex has the whole molecule's, if that is larger. Other forms, conformers and orbital degeneracy aren't counted. Solutes are at 1 mol/L, and water is the pure liquid.", "energies": "Final energies are single points by PySCF, in the def2-TZVPD basis with density fitting, in SMD's continuum of water at 25 °C, with SMD18's radii for Br and I and at least 2 Å for each metal. Elements past Kr have def2's scalar-relativistic core potentials, and there is no other relativity, no spin–orbit coupling and no counterpoise correction. The second continuum is C-PCM, with 1.2 times the van der Waals radii (1.32 Å for H, and at least 2.4 Å for metals) and no surface tensions. The values in a vacuum are on the same structures. There most ions with two or more negative charges don't bind their last electrons, which only the basis holds in. CCSD(T) is a composite estimate of its basis limit in a vacuum, with ωB97M-V's solvation energy added: Hartree–Fock in quadruple zeta, MP2's correlation extrapolated from triple and quadruple zeta (both by PySCF), and Psi4's DLPNO-CCSD(T) less its local MP2 in triple zeta, with its normal cut-offs, but for a tight one on pairs and looser ones on triples. The bases are jun-cc-pV(n+d)Z for H, B to F and Al to Cl, cc-pwCVnZ for the d block, and aug-cc-pwCVnZ less its highest diffuse shell for the heavier p block, with core potentials from Cu on. The d block's outer cores and the heavier p block's d shells are correlated, and other cores are frozen. On 14 small reactions of ours, the local approximation was 0.014 eV (0.6% of their mean size) from canonical CCSD(T) on average, and at most 0.04 eV (3%), and bound every complex a little too weakly.", "water": "With outer waters, a water molecule's chemical potential is the step from (H₂O)₁₂ to (H₂O)₁₃, by the means of about 16 searches of each. Without them, it's that of one molecule in the continuum, at 55.34 mol/L.", "properties": "Charges, spins and Wiberg's bond orders are of ωB97M-V's orbitals in SMD, in intrinsic atomic orbitals that are built on the free atoms' Hartree–Fock orbitals. The frontier levels are that calculation's too, where the lowest empty one is often a diffuse state, and the dipole is about the centre of mass.", "tests": "Of 464 species that were searched again with twice the starts, 13 came out over 14 kJ/mol lower with outer waters, which is 2.5 powers of ten in a constant, and 13 as much higher. The largest fall was 25 kJ/mol. Of 925 searches of outer waters on ions that had several, 1 ended over 25 kJ/mol above their middle one, or the lower of two. Such a stray is left out, but wouldn't be noticed in a complex with a ligand, which nearly always has only one. In 189 reactions with no outer waters, ωB97M-V/def2-QZVPPD was 2.9 kJ/mol from the main method on average (4.2% of their free energies' mean size). In 189 reactions with no outer waters, ωB97M-V by Psi4 was 0.9 kJ/mol from the main method on average (1.3% of their free energies' mean size).", "runs": "The runs below include those on rival forms, whose warnings needn't apply to the forms that are used."}, "results": [{"model": "with 12 outer waters", "equation": "[Hg(NH₃)₃(H₂O)₂]²⁺ + NH₃ ⇌ [Hg(NH₃)₄]²⁺ + 2 H₂O", "known_error": "Against 553 binding constants that were measured, or follow from measured constants, ωB97M-V's values with 12 outer waters were 2.5 powers of ten off on average (50% of their mean size), with a mean error of +1.8. The other methods' average misses were: PBE0-D3(BJ) 3.3, r²SCAN-D4 2.9, CCSD(T) 2.5 (on 131). Between like-charged cases that differ only in the ion or the ligand, the 2741 changes were off by 67% of their measured mean size, and 92% of the 1754 of a power of ten or more had the right sign. Within one oxidation state, the 2708 changes were off by 67% of their measured mean size, and 92% of the 1736 of a power of ten or more had the right sign. The check of ωB97M-V, whose marks were 2 powers of ten, 50% and 85%, was missed. For the 270 with a ligand that we class, like this one, as binding by one donor, the mean error was +0.3, with a standard deviation of 1.9. For the 78 with this case's charges, the mean error was +2.4, with a standard deviation of 1.8. For the 16 with this ion, the mean error was +0.4, with a standard deviation of 3.3. For the 23 with this ligand, the mean error was +1.3, with a standard deviation of 1.1.", "scatter": "Independent searches of one solute's outer waters scatter by about 6 kJ/mol, which here is a standard deviation of about 1.5 in the value.", "log₁₀ K of binding": {"ωB97M-V": 2.2, "PBE0-D3(BJ)": 1.6, "r²SCAN-D4": 0.4, "CCSD(T)": 2.6}, "agreement": "The 4 methods agree in sign, and span 2.2, or 100% of ωB97M-V's value. They share the structures and the model of the water, whose errors aren't in that spread."}, {"model": "with no outer waters", "equation": "[Hg(NH₃)₃(H₂O)₂]²⁺ + NH₃ ⇌ [Hg(NH₃)₄]²⁺ + 2 H₂O", "known_error": "Against 553 binding constants that were measured, or follow from measured constants, ωB97M-V's values with no outer waters were 9.3 powers of ten off on average (185% of their mean size), with a mean error of +9.3. The other methods' average misses were: PBE0-D3(BJ) 10.0, r²SCAN-D4 10.1, LC-ωPBE-D3(BJ) 10.4, CCSD(T) 9.1 (on 188). Between like-charged cases that differ only in the ion or the ligand, the 2741 changes were off by 121% of their measured mean size, and 93% of the 1754 of a power of ten or more had the right sign. Within one oxidation state, the 2708 changes were off by 120% of their measured mean size, and 93% of the 1736 of a power of ten or more had the right sign. The check of ωB97M-V, whose marks were 2 powers of ten, 50% and 85%, was missed. For the 270 with a ligand that we class, like this one, as binding by one donor, the mean error was +6.9, with a standard deviation of 5.1. For the 78 with this case's charges, the mean error was +4.3, with a standard deviation of 3.5. For the 16 with this ion, the mean error was +5.6, with a standard deviation of 5.1. For the 23 with this ligand, the mean error was +3.0, with a standard deviation of 1.5.", "log₁₀ K of binding": {"ωB97M-V": 4.8, "PBE0-D3(BJ)": 5.2, "r²SCAN-D4": 4.0, "LC-ωPBE-D3(BJ)": 5.7, "CCSD(T)": 5.2}, "agreement": "The 5 methods agree in sign, and span 1.7, or 35% of ωB97M-V's value. They share the structures and the model of the water, whose errors aren't in that spread.", "in_another_continuum": {"ωB97M-V in C-PCM": 4.0}}], "free_energy's_parts_kJ_per_mol": {"ωB97M-V energy in a vacuum": -4.7, "ωB97M-V SMD solvation": -18.5, "B3LYP-D4 nuclear motion, with spin and symmetry": -4.0, "total with no outer waters": -27.1, "ωB97M-V change to the model with outer waters": 14.8, "total with 12 outer waters": -12.3}, "species": [{"species": "[Hg(NH₃)₃(H₂O)₂]²⁺", "spin": "singlet", "coordination_number": 5, "shape": "trigonal bipyramidal", "opposite_each_other": ["H₂O and H₂O"], "bonds_to_the_centre": [{"donor": "NH₃", "B3LYP-D4_lengths_Å": [2.211, 2.215, 2.326], "ωB97M-V_bond_orders": [0.3, 0.29, 0.18]}, {"donor": "H₂O", "B3LYP-D4_lengths_Å": [2.699, 2.705], "ωB97M-V_bond_orders": [0.04, 0.04]}], "ωB97M-V_charges_e": {"Hg": 1.42, "NH₃, on average": 0.18, "H₂O, on average": 0.03}, "most_positive_proton": {"on": "O", "ωB97M-V_charge_e": 0.421, "B3LYP-D4_bond_length_Å": 0.97}, "ωB97M-V_levels_eV": {"highest filled": -10.893, "lowest empty": 0.144}, "ωB97M-V_dipole_D": 0.73, "ωB97M-V_SMD_solvation_energy_kJ_per_mol": -839.1, "CCSD_T1_diagnostic": 0.0112, "B3LYP-D4_zero_point_energy_kJ_per_mol": 418.9, "symmetry_number": 6, "searched": {"relaxations by the learned potential": 352, "constitutions ranked by DFT": 12, "forms that DFT began to relax": 11}, "other_forms": [{"form": "[Hg(NH₃)₃(H₂O)]²⁺", "spin": "singlet", "shape": "tetrahedral", "donors": {"NH₃": 3, "H₂O": 1}, "free_energy_above_it_with_no_outer_waters_kJ_per_mol": {"ωB97M-V": -5.1, "PBE0-D3(BJ)": -7.3, "r²SCAN-D4": -4.7, "LC-ωPBE-D3(BJ)": -8.0}}, {"form": "[Hg(NH₃)₃]²⁺", "spin": "singlet", "shape": "T-shaped", "donors": {"NH₃": 3}, "free_energy_above_it_with_no_outer_waters_kJ_per_mol": {"ωB97M-V": -4.8, "PBE0-D3(BJ)": -10.1, "r²SCAN-D4": -4.4, "LC-ωPBE-D3(BJ)": -10.6}}], "forms_compared_with_outer_waters": {"about": "Each is from its own search, and as DFT left it. Their free energies are by ωB97M-V and the learned potential's vibrations, and are unsure by about 10 kJ/mol. ", "forms": [{"form": "[Hg(NH₃)₃(H₂O)₂]²⁺", "spin": "singlet", "shape": "square pyramidal", "donors": {"NH₃": 3, "H₂O": 2}, "free_energy_kJ_per_mol": 0}, {"form": "[Hg(NH₃)₃(H₂O)]²⁺", "spin": "singlet", "shape": "seesaw", "donors": {"NH₃": 3, "H₂O": 1}, "free_energy_kJ_per_mol": 19}]}, "its_clusters_with_outer_waters": [{"hydrogen_bonds_given_to_the_outer_waters": 8, "hydrogen_bonds_taken_from_them": 2, "ωB97M-V_charge_on_them_e": 0.26, "B3LYP-D4_bonds_to_the_centre_Å": {"NH₃": [2.168, 2.185, 2.389], "H₂O": [2.722, 2.723]}, "ωB97M-V_chemical_potential_less_that_with_no_outer_waters_kJ_per_mol": 4.3}]}, {"species": "NH₃", "spin": "singlet", "most_positive_proton": {"on": "N", "ωB97M-V_charge_e": 0.304, "B3LYP-D4_bond_length_Å": 1.023}, "ωB97M-V_most_negative_donor's_charge_e": -0.91, "ωB97M-V_levels_eV": {"highest filled": -10.225, "lowest empty": 1.528}, "ωB97M-V_dipole_D": 2.06, "ωB97M-V_SMD_solvation_energy_kJ_per_mol": -13.8, "CCSD_T1_diagnostic": 0.0081, "B3LYP-D4_zero_point_energy_kJ_per_mol": 88.7, "symmetry_number": 3, "searched": {"relaxations by the learned potential": 88, "constitutions ranked by DFT": 1, "forms that DFT began to relax": 1}, "its_clusters_with_outer_waters": [{"hydrogen_bonds_given_to_the_outer_waters": 0, "hydrogen_bonds_taken_from_them": 1, "ωB97M-V_charge_on_them_e": -0.11, "ωB97M-V_chemical_potential_less_that_with_no_outer_waters_kJ_per_mol": 13.4}, {"hydrogen_bonds_given_to_the_outer_waters": 0, "hydrogen_bonds_taken_from_them": 1, "ωB97M-V_charge_on_them_e": -0.12, "ωB97M-V_chemical_potential_less_that_with_no_outer_waters_kJ_per_mol": 7.4}, {"hydrogen_bonds_given_to_the_outer_waters": 1, "hydrogen_bonds_taken_from_them": 1, "ωB97M-V_charge_on_them_e": -0.1, "ωB97M-V_chemical_potential_less_that_with_no_outer_waters_kJ_per_mol": 12.0}]}, {"species": "[Hg(NH₃)₄]²⁺", "spin": "singlet", "coordination_number": 4, "shape": "tetrahedral", "bonds_to_the_centre": [{"donor": "NH₃", "B3LYP-D4_lengths_Å": [2.302, 2.302, 2.303, 2.307], "ωB97M-V_bond_orders": [0.21, 0.21, 0.21, 0.21]}], "ωB97M-V_charges_e": {"Hg": 1.42, "NH₃, on average": 0.15}, "most_positive_proton": {"on": "N", "ωB97M-V_charge_e": 0.345, "B3LYP-D4_bond_length_Å": 1.023}, "ωB97M-V_levels_eV": {"highest filled": -11.089, "lowest empty": 0.163}, "ωB97M-V_dipole_D": 0.05, "ωB97M-V_SMD_solvation_energy_kJ_per_mol": -809.8, "CCSD_T1_diagnostic": 0.0111, "B3LYP-D4_zero_point_energy_kJ_per_mol": 395.3, "B3LYP-D4_symmetric_stretch_of_the_bonds_to_the_centre_cm⁻¹": 359, "symmetry_number": 12, "searched": {"relaxations by the learned potential": 440, "constitutions ranked by DFT": 6, "forms that DFT began to relax": 9}, "B3LYP-D4_harmonic_wavenumbers_cm⁻¹": "72i 55i 50i 37 42 46 50 51 53 311 313 316 359 560 562 563 578 580 583 583 586 1167 1168 1169 1171 1574 1575 1576 1576 1577 1577 1578 1579 3458 3459 3459 3460 3576 3576 3576 3576 3576 3576 3577 3577", "B3LYP-D4_atoms_Å": "Hg 0.000 0.000 0.000; N -0.839 -0.592 2.067; H -1.838 -0.386 2.135; H -0.716 -1.592 2.244; H -0.366 -0.085 2.819; N -1.111 1.874 -0.744; H -1.165 1.895 -1.765; H -2.068 1.904 -0.382; H -0.640 2.730 -0.441; N -0.328 -1.742 -1.471; H -0.339 -1.412 -2.440; H 0.416 -2.440 -1.391; H -1.217 -2.215 -1.295; N 2.252 0.437 0.191; H 2.558 1.125 -0.501; H 2.807 -0.411 0.051; H 2.480 0.807 1.118", "its_clusters_with_outer_waters": [{"hydrogen_bonds_given_to_the_outer_waters": 7, "hydrogen_bonds_taken_from_them": 0, "ωB97M-V_charge_on_them_e": 0.19, "B3LYP-D4_bonds_to_the_centre_Å": {"NH₃": [2.27, 2.283, 2.303, 2.33]}, "ωB97M-V_chemical_potential_less_that_with_no_outer_waters_kJ_per_mol": 12.0}], "the_first_cluster's_B3LYP-D4_atoms_Å": "Hg 0.000 0.000 0.000; N -0.804 -0.149 2.152; H -1.775 0.150 2.256; H -0.718 -1.126 2.449; H -0.209 0.428 2.757; N -0.571 2.028 -0.845; H -0.096 2.169 -1.744; H -1.576 2.156 -0.973; H -0.226 2.732 -0.184; N -0.409 -1.970 -1.079; H -0.248 -1.847 -2.082; H 0.265 -2.658 -0.726; H -1.353 -2.332 -0.937; N 2.328 -0.025 0.094; H 2.712 0.885 -0.179; H 2.704 -0.731 -0.541; H 2.652 -0.248 1.036; O 1.980 -3.477 0.182; H 2.051 -4.458 0.112; H 2.768 -3.184 0.708; O 4.046 -2.539 1.721; H 3.507 -1.984 2.341; H 4.597 -1.910 1.231; O 1.662 5.805 2.229; H 2.589 6.066 2.352; H 1.291 6.497 1.659; O 1.356 3.229 1.210; H 1.958 3.116 0.439; H 1.492 4.149 1.529; O 0.306 -2.942 2.351; H 0.825 -3.191 1.550; H 0.220 -3.759 2.864; O 1.176 -0.733 -3.494; H 1.824 -1.334 -3.047; H 1.205 -0.980 -4.430; O 2.837 -2.497 -2.254; H 2.526 -2.868 -1.392; H 3.771 -2.277 -2.118; O 1.542 1.412 3.222; H 1.528 2.076 2.484; H 1.761 1.916 4.020; O 1.366 1.957 -3.121; H 1.503 2.369 -3.987; H 1.350 0.979 -3.287; O 2.920 2.710 -1.009; H 3.666 3.259 -1.291; H 2.413 2.491 -1.830; O 2.314 -1.265 3.397; H 2.057 -0.323 3.284; H 1.539 -1.794 3.104; O 2.159 -6.224 -0.026; H 1.333 -6.672 0.217; H 2.337 -6.520 -0.933"}], "run_times": ["a search by a learned potential (OrbMol-v2, with a cheap continuum), with single points and forces by B3LYP-D4 in C-PCM water in PySCF, 2 runs (19 to 22 atoms): 179 to 313 s each on 8 vCPUs (AMD EPYC, Intel Xeon).", "relaxation of the likeliest forms by B3LYP-D4 in C-PCM water, in PySCF, 4 runs (17 to 23 atoms): 42 to 538 s each on 8 vCPUs (AMD EPYC, Intel Xeon).", "a search by a learned potential (OrbMol-v2, with a cheap continuum), with single points by B3LYP-D4 in C-PCM water in PySCF, 2 runs (3 to 4 atoms): 18 to 19 s each on 8 vCPUs (AMD EPYC, Intel Xeon).", "relaxation of the likeliest forms by B3LYP-D4 in C-PCM water, in PySCF, 2 runs (3 to 4 atoms): 17 to 23 s each on 4 vCPUs (AMD EPYC).", "vibrations by B3LYP-D4 in C-PCM water, in PySCF, 3 runs (3 to 13 atoms): 5 to 309 s each on 4 vCPUs (AMD EPYC).", "def2-TZVPD single points in PySCF, in four functionals in SMD water, and in ωB97M-V also in C-PCM and a vacuum, 7 runs (3 to 19 atoms): 11 to 222 s each on 4 vCPUs (AMD EPYC, Intel Xeon).", "vibrations by B3LYP-D4 in C-PCM water, in PySCF, 3 runs (16 to 19 atoms): 127 to 178 s each on 16 vCPUs (AMD EPYC).", "a search for forms with more bound waters by a learned potential (OrbMol-v2, with a cheap continuum), with single points by B3LYP-D4 in C-PCM water in PySCF, 2 runs (22 to 23 atoms): 48 to 57 s each on 8 vCPUs (AMD EPYC, Intel Xeon).", "a search of outer waters by a learned potential (OrbMol-v2, with a cheap continuum), 7 runs (40 to 56 atoms): 514 to 1,291 s each on 32 vCPUs (AMD EPYC).", "relaxation with outer waters by B3LYP-D4 in C-PCM water, in PySCF, 7 runs (40 to 56 atoms): 252 to 1,147 s each on 16 vCPUs (AMD EPYC, Intel Xeon).", "def2-TZVPD single points in PySCF, in three functionals in SMD water, 4 runs (52 to 56 atoms): 826 to 945 s each on 16 vCPUs (AMD EPYC).", "vibrations with outer waters by B3LYP-D4 in C-PCM water, in PySCF, 7 runs (40 to 55 atoms): 763 to 2,183 s each on 32 vCPUs (AMD EPYC, Intel Xeon).", "def2-TZVPD single points in PySCF, in three functionals in SMD water, 3 runs (40 atoms): 663 to 699 s each on 8 vCPUs (AMD EPYC).", "a search by a learned potential (OrbMol-v2, with a cheap continuum), with single points and forces by B3LYP-D4 in C-PCM water in PySCF, 2 runs (17 to 23 atoms): 91 to 264 s each on 16 vCPUs (AMD EPYC)."]}